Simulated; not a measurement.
{"formula": "CoAuSe4", "space_group": "P2/m", "property": "orbital make-up of the electronic states", "method": {"name": "r²SCAN, with Löwdin's projections of the states", "program": "our DFT code", "known_error": "In our tests on 61 crystals, our DFT code and VASP agreed within 0.05 eV on a centre and 1 point on a share nine times in ten, but another choice of orbitals often changes a share by 10 to 60% of itself, and typically moves a centre by 0.1 eV, or by 0.3 for an early metal's d and 0.7 for a metal's p."}, "notes": ["Our DFT code projects the states on free atoms' orbitals, made orthogonal by Löwdin's method, and our own script averages over energy, so counts and shares are approximate.", "A shell's centre is the mean energy of the middle 80% of its filled states, over all its element's atoms, and its marks are the means around their 10% and 90% points. Its count includes its share of the bonds, so a formally empty shell has one too.", "Energies are from the Fermi level, and states are counted down to −12 eV, or −17 for Se 4p. A shell may have gaps between its marks, so its centre is a mean and needn't be a level. Weight in a distant band can pull a mark far out, and the centre too.", "Densities of states are of both spins, and are converged to about 5%, except beside narrow peaks and in dips. Those at the Fermi level are averaged over about 0.1 eV, so beside a steep edge they take in its tail.", "The rest of the states lies in shells that aren't named, such as most elements' outer s, or in no orbital, as between the atoms. Most metals' empty p shells aren't projected on, so their neighbours' counts and shares take in part of that weight.", "These states are calculated without spin–orbit coupling, which would split Au 5d and Se 4p."], "caution": "The crystal's structure or ground state is in some doubt; see the notes after the results.", "values": {"filled_shells": {"Co 3d": {"electrons_per_atom": 7.7, "centre_eV": -2.18, "lower_mark_eV": -4.1, "upper_mark_eV": -1.2}, "Au 5d": {"electrons_per_atom": 9.3, "centre_eV": -5.11, "lower_mark_eV": -6.8, "upper_mark_eV": -3.2}, "Se 4p": {"electrons_per_atom": 4.3, "centre_eV": -3.82, "lower_mark_eV": -6.7, "upper_mark_eV": -1.3}}, "states_at_the_fermi_level_per_eV_per_atom": 0.061, "mean_states_per_eV_per_atom_in_ranges_from_the_fermi_level": {"−1.5 to 0 eV": 0.49, "−0.3 to 0 eV": 0.036, "0 to 0.3 eV": 0.24, "0 to 1.5 eV": 0.57}, "shares_at_the_fermi_level_percent": {"Se 4p": 50, "Co 3d": 33, "Au 5d": 10, "the rest": 6}, "states_at_the_fermi_level_per_eV_per_atom_of_its_element": {"Co 3d": 0.12, "Au 5d": 0.037, "Se 4p": 0.046}}, "structure": {"cell": {"a": 4.844, "b": 3.638, "c": 7.127, "beta": 91.76}, "sites": [["Co", "1a", 0, 0, 0], ["Au", "1f", 0, 0.5, 0.5], ["Se", "2m", 0.2069, 0, 0.3082], ["Se", "2n", 0.2902, 0.5, 0.901]], "relaxed_in": "r²SCAN", "starting_structure": "a calculated one from the Alexandria database"}, "ground_state": {"method": "r²SCAN", "program": "our DFT code", "energy_above_hull_meV_per_atom": 0, "magnetic_order": "none"}, "notes_on_the_results": {"notes": ["Within 1.5 eV of the Fermi level the density of states, per eV and atom and averaged over about 0.1 eV, is highest (1.34) at the lower end of that range. Within 1.5 eV of the Fermi level it is lowest (0.033) at −0.10 eV.", "The remaining notes are on the crystal's structure and ground state.", "The ground state's bands, in r²SCAN, touch or overlap only slightly, and that functional can close a real gap."]}, "run_times": {"this_property": ["Our DFT code, r²SCAN single point with density of states (6 atoms, 400 k-points, 2,268-point k-mesh for the density of states): 23 s on 16 vCPUs (AMD EPYC)."]}}